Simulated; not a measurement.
{"material": "amorphous SiO₂/largely crystalline HfO₂ with an oxide layer of Ti, at 3.6×10¹⁴ cations/cm²", "family": "thinner and thicker dipole layers between amorphous silica and largely crystalline hafnia", "design": {"dopant": "Ti", "codopant": null, "share": 50, "cations": 4}, "added_cations_1e14_per_cm2": {"Ti": 3.63}, "method": "Learned potentials made this structure. NEP89 quenched the two films, and PET-MAD relaxed them, and then, with every mass set to 25 u, melted the middle of the stack at 5000 K, held it at 3200 K for 4.5 ps, cooled it to 1400 K in 9 ps and then to 100 K, and relaxed it. r²SCAN at 500 eV (PAW, Γ point, dipole correction) then relaxed it for up to 12 steps, towards 0.12 eV/Å. Atoms tagged 0 stayed where the potentials put them, and those tagged 2 moved as one body. The undoped stacks' and crystalline oxides' values were calculated beforehand in the DFT code, with the same PAW files. A threshold shift is the vacuum step of a blank, which is the same stack with a layer of HfO₂, less this stack's. The blank's layer has as many cations as this one. What HSE06 adds to the blank is taken from a blank with eight. No cell was tested for whether bonds still join the silica to the hafnia.", "check_against_measurements": "At this dose the method failed its check. With La, Al and Y, mean shifts from the blank were 0.165 V off, where predicting no shift gives 0.166, though the three came out in the measured order. From the stack with no layer, which wasn't the check's zero, they were 0.05 V off. The measured values were interpolated or scaled from other doses, and the other elements and quantities are unchecked at this one. Measured with Ti alone, in other stacks: about +0.25 V for 1 nm of its oxide (Maeng et al., Applied Physics Letters 96, 082905, 2010).", "limits": "There is no silicon channel, gate metal or fixed charge, and the layer was put at the interface by hand. The potentials have no explicit long-range electrostatics. PET-MAD's energies favour large dipoles more than r²SCAN's do, so it probably exaggerates differences between layers. The slab's free faces can set its gap. The melt's height is fixed by an assumed volume for each oxide, which the added thickness mostly repeats.", "note": "This is one small glass. Its step scatters from glass to glass by 0.6 to 1.2 V, depending on the layer, so only the mean of many is a prediction. A state's shares are as the DFT code divides it among the atoms, and another division would give other shares.", "zero_of_the_shifts": "The blank only adds HfO₂ to HfO₂, which should shift nothing, yet its vacuum step lies 0.21 ± 0.05 V from that of the stack with no layer, for an unknown cause. So the zero of these shifts is unsure by about that much, and those from the blank were mostly more negative than the measured ones. This layer's mean shift is negative from the blank and positive from the stack with no layer, so the calculation doesn't show which way it moves a threshold.", "threshold_shift_of_all_cells_V": {"mean": -0.083, "standard_error": 0.065, "cells": 126, "mean_from_the_stack_with_no_layer": 0.122}, "r2SCAN": {"vacuum_step_hafnia_less_silica_eV": -1.361, "slab_gap_eV": 3.387, "highest_filled_state_shares": {"O": 0.94, "Si": 0.0, "Hf": 0.06, "Ti": 0.0}, "lowest_empty_state_shares": {"O": 0.21, "Si": 0.02, "Hf": 0.0, "Ti": 0.77}, "threshold_shift_V": -0.514, "largest_force_left_eV_per_angstrom": 0.037, "dopants": {"Ti": {"effective_coordination_number": 3.89, "oxygen_bond_angstrom": 1.826, "share_of_its_oxygens_on_Si": 0.5, "share_of_its_oxygens_on_Hf": 0.5}}, "Si_O_Si_bridges": 42, "oxygens_on_one_Si": 12, "O_O_bonds": 0}, "structure_from_the_learned_potentials": {"cell_angstrom": [10.5, 10.5, 28.0], "elements": "O Si Si Si O O O Si O O O Si Si O Si O Si Si Si O Si O O Si O O O Si Si O O O O O Si O O Si O O Si O O O O Si O O Si O O O O Si O Si O O O Si Si O O Si O O O O O O O O Hf O O Hf O O O O Hf O O Hf Hf O Hf O O O Hf O Hf O O O O O Hf O Hf O O O Hf O O Hf O O Hf Hf O O Hf O O O O Hf Hf O O O O Hf O Hf O O Hf O O O Hf O O O Hf O Hf O O Hf Ti O O O Ti Ti O O O Ti O O", "tags": "111000111110010001101110010110011100010110000011001010110000011100100001212122111212211222111112212121112212111121222211221111222212112222221121111111111111", "positions_angstrom": [[1.96, 0.032, 17.057], [6.602, 1.78, 12.685], [6.687, 6.963, 9.252], [1.159, 3.825, 6.099], [6.919, 7.622, 6.114], [6.469, 1.469, 6.336], [10.04, 4.345, 10.063], [9.055, 6.066, 12.994], [0.414, 3.053, 13.695], [5.899, 0.735, 13.759], [4.256, 9.42, 11.234], [8.874, 3.632, 6.424], [10.361, 4.846, 8.599], [3.643, 1.712, 14.756], [3.841, 4.795, 5.902], [1.033, 4.197, 7.685], [7.846, 0.888, 7.013], [8.181, 1.348, 10.072], [3.339, 10.317, 10.259], [4.77, 3.497, 5.504], [8.439, 4.474, 10.445], [9.754, 0.844, 10.208], [7.518, 10.392, 16.943], [8.081, 8.376, 6.998], [1.217, 0.791, 8.335], [7.78, 7.07, 13.088], [1.856, 8.238, 7.516], [4.623, 0.418, 14.745], [0.474, 10.488, 9.534], [8.982, 2.022, 6.718], [10.392, 9.069, 8.968], [8.538, 4.89, 11.979], [5.781, 7.384, 10.544], [4.924, 7.645, 13.044], [2.26, 1.358, 7.233], [3.602, 4.779, 7.502], [3.718, 9.927, 8.726], [3.826, 8.166, 14.27], [2.317, 4.683, 5.31], [7.932, 2.975, 10.075], [4.007, 2.711, 11.254], [7.567, 8.204, 8.558], [1.594, 2.268, 6.084], [10.159, 4.002, 5.472], [4.715, 6.122, 5.581], [6.066, 3.047, 6.387], [3.048, 7.168, 11.239], [7.312, 0.944, 11.414], [0.318, 7.854, 7.992], [0.245, 6.421, 8.765], [1.728, 10.161, 10.55], [8.157, 9.908, 6.457], [2.715, 2.876, 12.205], [4.162, 3.597, 8.444], [1.483, 5.095, 12.274], [4.511, 7.846, 11.417], [7.372, 3.883, 5.862], [3.384, 2.216, 8.045], [7.768, 0.681, 8.599], [3.17, 9.232, 7.35], [5.41, 7.195, 6.591], [4.063, 3.826, 10.043], [7.592, 5.682, 9.707], [1.74, 3.762, 13.149], [5.585, 6.609, 8.106], [2.811, 0.039, 6.456], [3.846, 1.298, 10.529], [9.612, 7.793, 6.871], [8.996, 4.578, 7.747], [4.389, 8.449, 6.659], [5.712, 3.369, 7.958], [7.242, 8.754, 15.16], [4.255, 10.491, 22.261], [4.381, 8.713, 18.26], [5.727, 10.492, 20.876], [3.313, 0.016, 18.515], [2.962, 8.748, 22.633], [8.247, 6.99, 20.682], [1.863, 1.774, 19.045], [4.77, 3.661, 16.658], [0.686, 1.695, 17.415], [8.25, 3.491, 20.683], [9.894, 6.861, 17.082], [4.255, 3.491, 22.264], [6.839, 5.244, 21.168], [4.445, 5.426, 18.359], [0.558, 5.266, 17.414], [5.722, 6.992, 20.874], [0.156, 1.741, 22.684], [0.155, 8.742, 22.687], [6.195, 5.115, 17.01], [9.651, 5.119, 18.805], [8.415, 3.413, 18.553], [7.237, 1.763, 19.072], [1.892, 5.174, 18.987], [3.001, 10.492, 20.676], [5.403, 8.74, 22.689], [1.891, 8.739, 19.023], [9.507, 3.491, 22.264], [10.204, 8.917, 15.396], [1.588, 5.246, 21.162], [2.224, 3.28, 16.995], [7.651, 3.773, 16.702], [2.646, 4.356, 14.402], [1.592, 1.743, 21.161], [0.471, 6.995, 20.871], [7.078, 8.869, 18.995], [6.842, 1.741, 21.169], [7.109, 5.118, 18.974], [9.357, 5.252, 14.356], [6.088, 8.944, 17.013], [8.461, 6.986, 18.583], [5.727, 3.492, 20.877], [6.936, 7.034, 17.243], [1.591, 8.744, 21.16], [0.476, 10.493, 20.87], [0.153, 5.243, 22.687], [5.4, 5.243, 22.69], [6.33, 5.673, 15.066], [3.511, 3.478, 18.62], [9.505, 6.992, 22.264], [8.253, 10.485, 20.684], [3.697, 9.752, 14.076], [1.908, 6.953, 17.058], [7.649, 2.712, 13.476], [8.491, 0.086, 18.667], [2.999, 3.494, 20.68], [9.51, 10.489, 22.263], [8.213, 5.244, 22.638], [8.216, 1.744, 22.639], [0.533, 8.666, 17.247], [2.959, 5.248, 22.633], [4.35, 1.712, 18.62], [9.972, 0.049, 17.183], [6.84, 8.742, 21.167], [2.995, 7.001, 20.678], [0.474, 3.494, 20.872], [2.963, 1.745, 22.632], [4.252, 6.994, 22.262], [5.403, 1.741, 22.69], [3.202, 7.041, 18.577], [4.929, 10.496, 16.272], [8.213, 8.741, 22.64], [9.142, 3.241, 14.699], [6.508, 7.264, 14.327], [9.74, 1.866, 18.786], [10.243, 3.47, 16.654], [9.612, 8.695, 18.742], [1.608, 6.833, 12.412], [3.427, 3.258, 15.569], [2.428, 7.431, 13.954], [10.285, 7.029, 12.452], [5.395, 2.723, 12.084], [8.848, 10.066, 15.54], [4.757, 7.799, 15.536], [9.257, 1.194, 14.982]]}, "structure_after_r2SCAN": {"cell_angstrom": [10.5, 10.5, 28.0], "elements": "O Si Si Si O O O Si O O O Si Si O Si O Si Si Si O Si O O Si O O O Si Si O O O O O Si O O Si O O Si O O O O Si O O Si O O O O Si O Si O O O Si Si O O Si O O O O O O O O Hf O O Hf O O O O Hf O O Hf Hf O Hf O O O Hf O Hf O O O O O Hf O Hf O O O Hf O O Hf O O Hf Hf O O Hf O O O O Hf Hf O O O O Hf O Hf O O Hf O O O Hf O O O Hf O Hf O O Hf Ti O O O Ti Ti O O O Ti O O", "tags": "111000111110010001101110010110011100010110000011001010110000011100100001212122111212211222111112212121112212111121222211221111222212112222221121111111111111", "positions_angstrom": [[2.271, -0.107, 16.812], [6.628, 1.715, 12.664], [6.716, 6.945, 9.229], [1.159, 3.825, 6.099], [6.919, 7.622, 6.114], [6.469, 1.469, 6.336], [10.05, 4.305, 10.044], [9.177, 5.987, 12.903], [0.518, 2.995, 13.66], [5.942, 0.623, 13.699], [4.224, 9.346, 11.246], [8.874, 3.632, 6.424], [10.361, 4.846, 8.599], [3.703, 1.546, 14.712], [3.841, 4.795, 5.902], [1.033, 4.197, 7.685], [7.846, 0.888, 7.013], [8.194, 1.325, 10.062], [3.364, 10.286, 10.261], [4.77, 3.497, 5.504], [8.446, 4.433, 10.413], [9.769, 0.842, 10.202], [7.792, 10.282, 16.721], [8.081, 8.376, 6.998], [1.217, 0.791, 8.335], [7.944, 7.05, 12.918], [1.856, 8.238, 7.516], [4.706, 0.264, 14.707], [0.489, 10.484, 9.536], [8.982, 2.022, 6.718], [10.392, 9.069, 8.968], [8.57, 4.804, 11.953], [5.848, 7.387, 10.523], [5.013, 7.535, 12.966], [2.26, 1.358, 7.233], [3.602, 4.779, 7.502], [3.718, 9.927, 8.726], [3.953, 7.971, 14.241], [2.317, 4.683, 5.31], [7.925, 2.945, 10.046], [4.067, 2.636, 11.216], [7.567, 8.204, 8.558], [1.594, 2.268, 6.084], [10.159, 4.002, 5.472], [4.715, 6.122, 5.581], [6.066, 3.047, 6.387], [3.134, 7.039, 11.133], [7.328, 0.897, 11.391], [0.318, 7.854, 7.992], [0.245, 6.421, 8.765], [1.75, 10.176, 10.55], [8.157, 9.908, 6.457], [2.736, 2.692, 12.118], [4.162, 3.597, 8.444], [1.567, 4.947, 12.093], [4.55, 7.783, 11.367], [7.372, 3.883, 5.862], [3.384, 2.216, 8.045], [7.768, 0.681, 8.599], [3.17, 9.232, 7.35], [5.41, 7.195, 6.591], [4.093, 3.793, 10.049], [7.613, 5.662, 9.691], [1.816, 3.654, 13.032], [5.585, 6.609, 8.106], [2.811, 0.039, 6.456], [3.998, 1.225, 10.482], [9.612, 7.793, 6.871], [8.996, 4.578, 7.747], [4.389, 8.449, 6.659], [5.712, 3.369, 7.958], [7.384, 8.673, 14.952], [4.678, 10.38, 21.991], [4.766, 8.584, 18.132], [6.15, 10.381, 20.606], [3.708, -0.091, 18.207], [3.385, 8.637, 22.363], [8.67, 6.879, 20.412], [2.277, 1.672, 18.764], [5.08, 3.546, 16.368], [1.041, 1.58, 17.186], [8.673, 3.38, 20.413], [10.245, 6.73, 16.813], [4.678, 3.38, 21.994], [7.262, 5.133, 20.897], [4.813, 5.311, 18.093], [0.929, 5.151, 17.17], [6.145, 6.881, 20.604], [0.579, 1.63, 22.414], [0.578, 8.632, 22.416], [6.507, 4.996, 16.786], [10.048, 5.026, 18.578], [8.847, 3.296, 18.283], [7.647, 1.669, 18.793], [2.275, 5.093, 18.728], [3.424, 10.381, 20.405], [5.826, 8.629, 22.419], [2.259, 8.618, 18.747], [9.93, 3.38, 21.994], [10.428, 8.804, 15.136], [2.011, 5.135, 20.892], [2.511, 3.251, 16.756], [7.96, 3.622, 16.429], [2.82, 4.294, 14.188], [2.015, 1.632, 20.89], [0.894, 6.884, 20.601], [7.475, 8.729, 18.744], [7.265, 1.63, 20.899], [7.511, 4.989, 18.689], [9.48, 5.184, 14.267], [6.413, 8.801, 16.861], [8.843, 6.864, 18.306], [6.15, 3.381, 20.607], [7.293, 6.907, 16.98], [2.014, 8.633, 20.889], [0.899, 10.382, 20.6], [0.576, 5.132, 22.416], [5.823, 5.132, 22.42], [6.544, 5.548, 14.84], [3.87, 3.355, 18.358], [9.928, 6.881, 21.993], [8.676, 10.374, 20.413], [3.785, 9.563, 14.102], [2.244, 6.852, 16.787], [7.661, 2.66, 13.443], [8.863, -0.014, 18.392], [3.422, 3.383, 20.409], [9.933, 10.378, 21.993], [8.636, 5.133, 22.367], [8.639, 1.633, 22.368], [0.862, 8.571, 16.942], [3.382, 5.137, 22.363], [4.736, 1.625, 18.362], [10.277, -0.004, 16.862], [7.263, 8.631, 20.897], [3.418, 6.89, 20.407], [0.897, 3.383, 20.601], [3.386, 1.634, 22.362], [4.675, 6.883, 21.992], [5.826, 1.63, 22.419], [3.547, 6.939, 18.306], [5.095, 10.352, 16.229], [8.636, 8.63, 22.37], [9.194, 3.167, 14.621], [6.665, 7.166, 14.144], [10.152, 1.718, 18.601], [10.48, 3.322, 16.533], [9.988, 8.601, 18.436], [1.729, 6.68, 12.323], [3.69, 3.208, 15.315], [2.564, 7.231, 13.881], [10.42, 6.911, 12.335], [5.413, 2.683, 12.111], [9.063, 9.962, 15.27], [4.926, 7.607, 15.475], [9.358, 1.08, 14.676]]}, "run_times": ["melt and quench of 2 cells with the learned potential PET-MAD, 64 runs (156 atoms): 2,020 to 5,730 s each on 4 vCPUs (AMD EPYC, Intel Xeon).", "r²SCAN relaxation, 128 runs (156 atoms): 102 to 724 s each on 16 vCPUs (AMD EPYC, Intel Xeon).", "HSE06 single point, 4 runs (156 atoms): 364 to 575 s each on 16 vCPUs (AMD EPYC)."]}